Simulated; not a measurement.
{"formula": "P", "space_group": "Pm", "property": "dielectric response", "method": {"name": "r²SCAN perturbation theory for the field, and r²SCAN+rVV10 finite displacements for the vibrations, at 0 K", "program": "dft", "known_error": "In our tests against measurements, in r²SCAN, electronic permittivities of main-group and closed-shell compounds were typically 4% too high (65 crystals), and static ones under 20 were 4% off (85, mostly measured at room temperature)."}, "notes": ["In our tests on crystals that have gaps under 1.5 eV and no Pb or Bi, the electronic permittivity was up to 40% off.", "The indices and the reflectance, at normal incidence, hold well below the gap and above the vibrations, and the polarisability is by Clausius and Mossotti's relation. A single permittivity is a mean over directions, and the single index and the reflectance follow from the mean electronic permittivity. The principal indices are listed lowest first, and the birefringence is their spread.", "Tensors have x along a and y in the plane of a and b, and a Born tensor is that of the atom at its site's listed position, with a row for each direction of the field. An element's sites are numbered in the structure's order.", "The listed frequencies are harmonic, at Γ and transverse, with each degenerate set given once. Stability away from Γ wasn't calculated.", "The remaining notes are on the crystal's structure and ground state.", "The gap in r²SCAN+rVV10 is typically 20 to 30% too narrow, by our tests."], "caution": "Some of these results are doubtful; see the notes after them.", "structure": {"cell": {"a": 5.585, "b": 7.289, "c": 6.255, "beta": 104.17}, "sites": [["P", "1a", 0, 0, 0], ["P", "1a", 0.3861, 0, 0.208], ["P", "2c", 0.0705, 0.2347, 0.7938], ["P", "2c", 0.4468, 0.1546, 0.7661], ["P", "2c", 0.4698, 0.2365, 0.4317], ["P", "2c", 0.8625, 0.1571, 0.4599]], "relaxed_in": "r²SCAN+rVV10", "starting_structure": "a calculated one from the Alexandria database"}, "values": {"static_permittivity": 7.92, "electronic_permittivity": 7.81, "ionic_permittivity": 0.11, "refractive_index": 2.79, "principal_refractive_indices": [1.969, 3.029, 3.221], "birefringence": 1.252, "reflectance_below_the_gap": 0.224, "electronic_polarisability_Å3_per_formula_unit": 4.09, "static_permittivity_tensor": [[10.1, 0, 0.53], [0, 3.9, 0], [0.53, 0, 9.79]], "electronic_permittivity_tensor": [[9.93, 0, 0.58], [0, 3.88, 0], [0.58, 0, 9.62]], "born_charges_e": [{"site": "P1", "mean": 0.24, "tensor": [[0.13, 0, -0.74], [0, 0.07, 0], [-0.62, 0, 0.53]]}, {"site": "P2", "mean": -0.18, "tensor": [[-0.46, 0, 0.56], [0, -0.07, 0], [0.49, 0, -0.02]]}, {"site": "P3", "mean": -0.08, "tensor": [[-0.06, -0.22, -0.14], [-0.1, 0.09, 0.17], [-0.31, -0.3, -0.28]]}, {"site": "P4", "mean": -0.06, "tensor": [[-0.1, 0.16, -0.21], [-0.01, -0.14, 0], [0.26, -0.31, 0.07]]}, {"site": "P5", "mean": 0.09, "tensor": [[0.1, 0.1, -0.03], [0.02, 0.17, -0.2], [-0.19, 0.57, 0.01]]}, {"site": "P6", "mean": 0.02, "tensor": [[0.22, 0.14, 0.47], [-0.03, -0.12, -0.02], [0.3, 0.05, -0.05]]}], "infrared_active_frequencies_cm-1": [92, 111, 144, 148, 179, 215, 218, 220, 263, 268, 277, 278, 325, 339, 359, 376, 385, 398, 404, 414, 421, 425, 430, 440, 444, 458, 469], "permittivity_that_each_adds": [0.0, 0.0, 0.01, 0.0, 0.0, 0.01, 0.0, 0.0, 0.0, 0.03, 0.02, 0.0, 0.0, 0.0, 0.01, 0.0, 0.01, 0.0, 0.0, 0.0, 0.01, 0.0, 0.01, 0.0, 0.0, 0.0, 0.0], "other_optical_frequencies_cm-1": [], "highest_polar_longitudinal_frequency_cm-1": 469}, "measured": ["Measured on P (orthorhombic A17 black phosphorus, Cmce): highest zone-centre phonon 467 cm⁻¹ (Raman).", "Measured on P (white (yellow), I-43m): refractive index 2.144.", "Measured on P (white, I-43m): refractive index 2.093 (at 657 nm).", "Measured on P (yellow, I-43m): refractive index 2.1442 (at 589 nm, 298 K).", "Measured on P (black phosphorus, Cmce): size of the birefringence 0.245 (at 520 nm).", "Measured on P (phase not stated): static permittivity 4.1.", "Measured on P (yellow, I-43m): static permittivity 4.1 (298 K)."], "ground_state": {"method": "r²SCAN+rVV10", "program": "dft", "energy_above_hull_meV_per_atom": 98, "magnetic_order": "none"}, "notes_on_the_results": {"notes": ["Light that passes straight through the layers has indices of 3.029 and 3.221, which differ by 0.192.", "For a field straight across the layers the static permittivity is 3.90. Of the 0.11 that the ions add to the mean permittivity, 0.03 comes from the vibration at 268 cm⁻¹ (kinetic energy 100% P), 0.02 from that at 277 cm⁻¹ (100% P) and 0.01 from that at 215 cm⁻¹ (100% P). The polar vibrations' mean frequency, weighted by what each adds and taken over inverse squares, is 267 cm⁻¹. That leaves out those under 144 cm⁻¹, which together add under 0.01.", "In this method a strain lowers the structure's energy, so it is mechanically unstable, and these values are for it undistorted.", "The remaining notes are on the crystal's structure and ground state.", "The crystal lies 98 meV per atom above another structure of this formula, in space group P2/c."]}, "run_times": {"this_property": ["r²SCAN+rVV10 finite-difference Γ-point phonons with their ground state (10 atoms, 60 k-points): 55 s on 16 vCPUs (AMD EPYC).", "r²SCAN DFPT permittivity and Born charges with their ground state (10 atoms, 60 k-points, 150-point k-mesh for the density and further k-points of its own for the field's response): 70 s on 16 vCPUs (Intel Xeon).", "Together these used 33 vCPU-minutes."]}}